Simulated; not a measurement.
{"formula": "Rb3Ce2ScSe6", "space_group": "C2/m", "property": "relaxed structure and formation energy", "method": {"name": "r²SCAN+rVV10", "program": "dft", "known_error": "On compounds with a large volume per atom in our tests, it missed measured formation enthalpies by 0.06 eV per atom and volumes by 1.7% on average. Its competing phases and elements may have used any of our builds. Put on one zero, their energies agreed within 0.13 meV per atom in nine of ten, but about one magnetic run in fifty ended in another state."}, "notes": ["A learned potential took the relaxation's first steps, and DFT finished it. No distortion of lower symmetry was looked for, except any that an order of spins or orbitals brings, so the crystal may be unstable against one.", "The hull is built from a list of measured and predicted phases of these elements, in the same method. Most of those were relaxed by a learned potential and then loosely by DFT, which in a few left the potential's cell as it was.", "In our tests the cohesive energies of 22 transition metals missed by 0.4 eV per atom on average, and a compound carries its elements' errors in proportion.", "A label such as Rb1 counts that element's sites, in the structure's order.", "The formation energy is relative to bcc Rb, fcc Ce, hcp Sc (ferromagnetic in r²SCAN+rVV10, unlike the real metal; the moments lower that metal by about 40 meV per Sc atom) and trigonal Se.", "Our list of phases has no other structure of this formula, so none was compared.", "r²SCAN leaves the 4f electron of trivalent Ce at the Fermi level, which can make an insulator a metal. A partly filled 4f shell has several states in r²SCAN, and a calculation can end in one that is up to 0.1 eV per atom above the lowest.", "r²SCAN+rVV10 can choose the wrong magnetic order, or give one to a crystal that really has none.", "The moment on Ce is the spin alone, without the orbital moment, which opposes the spin and is usually larger."], "caution": "Some of these results are doubtful; see the notes after them.", "structure": {"cell": {"a": 7.387, "b": 12.794, "c": 8.251, "beta": 107.42}, "sites": [["Rb", "2a", 0, 0, 0], ["Rb", "4g", 0, 0.329, 0], ["Ce", "4h", 0, 0.1662, 0.5], ["Sc", "2d", 0, 0.5, 0.5], ["Se", "4i", 0.2539, 0, 0.6986], ["Se", "8j", 0.2219, 0.3437, 0.6968]], "relaxed_in": "r²SCAN+rVV10", "before_relaxation": {"source": "a calculated one from the Alexandria database", "space_group": "C2/m", "cell": {"a": 7.434, "b": 12.877, "c": 8.35, "beta": 107.31}, "sites": [["Rb", "2a", 0, 0, 0], ["Rb", "4g", 0, 0.3309, 0], ["Ce", "4h", 0, 0.1664, 0.5], ["Sc", "2d", 0, 0.5, 0.5], ["Se", "4i", 0.2506, 0, 0.6951], ["Se", "8j", 0.2222, 0.3426, 0.6944]]}}, "values": {"formation_energy_eV_per_atom": -1.948, "energy_above_hull_meV_per_atom": 19, "cohesive_energy_eV_per_atom": 4.58, "band_gap_eV": 0.84, "gap_is_direct": true, "least_direct_gap_eV": 0.84, "density_g_per_cm3": 4.71, "volume_Å3_per_atom": 31.0, "magnetic_order": "antiferromagnetic", "kind_of_order_is_decided_in_this_method": false, "net_moment_μB_per_formula_unit": 0.0, "dimensions_of_bonding": 3, "is_polar": false, "nearest_neighbours_Å": {"Sc–Se": 2.78, "Ce–Se": 2.98, "Rb–Se": 3.38}, "neighbours": {"Rb1": "6 Se (4 at 3.38 and 2 at 3.54 Å) [RbSe₆ octahedron, angles 73 to 107°]", "Rb2": "6 Se (2 at 3.38, 2 at 3.40 and 2 at 3.50 Å) [RbSe₆ octahedron, angles 72 to 105°]", "Ce": "6 Se at 2.98 Å [CeSe₆ octahedron, angles 81 to 95°]", "Sc": "6 Se (4 at 2.78 and 2 at 2.79 Å) [ScSe₆ octahedron]", "Se1": "1 Sc at 2.79 Å, 2 Ce at 2.98 Å and 3 Rb (2 at 3.40 and 1 at 3.54 Å)", "Se2": "1 Sc at 2.78 Å, 2 Ce at 2.98 Å and 3 Rb (2 at 3.38 and 1 at 3.50 Å)"}, "lowest_mixture_of_other_formulas": [{"formula": "RbCeSe2", "space_group": "R-3m", "share_of_atoms": 0.667, "formation_energy_eV_per_atom": -2.017, "structure_is_from": "the Materials Project"}, {"formula": "RbScSe2", "space_group": "R-3m", "share_of_atoms": 0.333, "formation_energy_eV_per_atom": -1.867, "structure_is_by_analogy": true}], "energy_above_that_mixture_meV_per_atom": 19}, "notes_on_the_results": {"notes": ["The lowest orders that were compared lie within 1 meV per magnetic atom of each other, so in this method the crystal would order only below about 10 K, if at all, unless other pairs of spins couple more strongly.", "Through its 6 Se, Ce shares edges with 3 Ce and 3 Sc. Through its 6 Se, Sc shares edges with 6 Ce. That count leaves out Rb.", "The magnetic order is undecided, since the lowest states are too close to rank with confidence.", "The gap depends on the order: in r²SCAN+rVV10 and on the same k-points, another state, with a net moment of 2.0 μB per formula unit, has a gap that is 0.09 eV narrower.", "The band gap is direct, at the zone-boundary point k = (0, 1, 0). Here k is in the reciprocal axes of the conventional cell.", "Beside the open 4f shell of trivalent Ce, the gap in r²SCAN+rVV10 usually opens at the 4f levels, and one of this size was typically a third of HSE06's in our tests."]}, "run_times": {"relaxation_and_ground_state": ["The learned potential PET-MAD, first guess at the structure, which DFT may not use (12 atoms): 9 s on 4 vCPUs (Intel Xeon).", "r²SCAN+rVV10 single point (12 atoms, 3×3×3 k-mesh, spin-polarised): 2.5 min on 4 vCPUs (Intel Xeon).", "r²SCAN+rVV10 single point, 13 runs (spin-polarised): from 43 s (12 atoms, 60 k-points, light settings) to 2.4 min (12 atoms, 5×5×5 k-mesh) on 16 vCPUs, summing to 15 min.", "r²SCAN+rVV10 relaxation (12 atoms, 60 k-points, spin-polarised, 6 steps): 3.4 min on 16 vCPUs (Intel Xeon).", "r²SCAN+rVV10 single point (12 atoms, 63 k-points, light settings): 20 s on 4 vCPUs (Intel Xeon).", "r²SCAN+rVV10 single point, 4 runs (24 atoms, 32 k-points, spin-polarised, light settings): 44 to 64 s each on 16 vCPUs (Intel Xeon), summing to 3.6 min.", "r²SCAN+rVV10 single point with band energies, 2 runs (12 atoms, 5×5×5 k-mesh, spin-polarised): 2.7 min (bands at 18 k-points) and 3.6 min (bands at 136 k-points) on 16 vCPUs (Intel Xeon).", "Together these used 7.6 vCPU-hours."]}}